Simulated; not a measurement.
{"material": "amorphous SiO₂/largely crystalline HfO₂ with an oxide layer of 75% W and 25% Y", "family": "dipole layers between amorphous silica and largely crystalline hafnia", "design": {"dopant": "Y", "codopant": "W", "share": 75}, "added_cations_1e14_per_cm2": {"W": 5.44, "Y": 1.81}, "method": "Learned potentials made this structure. NEP89 quenched the two films, and PET-MAD relaxed them, and then, with every mass set to 25 u, melted the middle of the stack at 5000 K, held it at 3200 K for 4.5 ps, cooled it to 1400 K in 9 ps and then to 100 K, and relaxed it. r²SCAN in our DFT code at 500 eV (PAW, Γ point, dipole correction) then relaxed it for up to 12 steps, towards 0.12 eV/Å. Atoms tagged 0 stayed where the potentials put them, and those tagged 2 moved as one body. The undoped stacks' and crystalline oxides' values were calculated beforehand in our DFT code, with the same PAW files. A threshold shift is the vacuum step of a blank, which is the same stack with a layer of HfO₂, less this stack's.", "check_against_measurements": {"summary": "This method missed its check against measured shifts twice. At first, against the stack with no layer, only three of La, Al, Y, Mg and Sc had the right sign, where four were asked. The blank was brought in after that, and Ti, Ta, Sr and three lanthanides were tried, the last with Y standing in for them in the melt. Differences between layers were then 0.32 V off (root mean square), where 0.25 was allowed and predicting no change gives 0.44. Against the blank, ten of the 11 shifts were too negative, and two of the three measured as positive weren't reproduced. The most negative shift was about twice the largest reported for it, and for the four new elements with negative measured shifts, differences were no better than predicting none. So the check supports a large change's direction, and not its size. Most measured doses are unknown, and two values are inferred from abstracts. The other elements, and the gap, thickness and energy, are unchecked.", "properties": {"threshold shift": {"bar": "missed, with differences between layers 0.32 V off, where 0.25 was allowed and predicting no change gives 0.44, and two of three measured positive shifts not reproduced", "least_change_taken_as_resolved": "0.75 V"}}}, "limits": "There is no silicon channel, gate metal or fixed charge, and the layer was put at the interface by hand. The potentials have no explicit long-range electrostatics. PET-MAD's energies favour large dipoles more than r²SCAN's do, so it probably exaggerates differences between layers. The slab's free faces can set its gap. The melt's height is fixed by an assumed volume for each oxide, which the added thickness mostly repeats.", "zero_of_the_shifts": "The blank only adds HfO₂ to HfO₂, which should shift nothing, yet its vacuum step lies 0.26 ± 0.05 V from that of the stack with no layer, for an unknown cause. So the zero of these shifts is unsure by about that much, and those from the blank were mostly more negative than the measured ones. This layer's mean shift is negative from the blank and positive from the stack with no layer, so the calculation doesn't show which way it moves a threshold.", "cells": 127, "threshold_shift_V": {"mean": -0.235, "standard_error": 0.076}, "added_thickness_angstrom": {"mean": 3.928, "standard_error": 0.026}, "slab_gap_r2SCAN_plus_HSE06_opening_eV": {"mean": 3.835, "standard_error": 0.05}, "energy_per_cation_from_crystalline_oxide_eV": {"mean": -0.001, "standard_error": 0.035}, "single_cells_shifts_V": [0.7, -1.8, -0.19, -0.15, -1.04, 0.72, 0.94, -2.04, -0.12, 0.19, -1.14, -0.03, 1.07, -0.67, -1.29, 0.88, -0.29, -0.63, 0.14, -1.49, -1.15, 0.3, 0.63, -1.2, -0.93, 0.18, -0.54, 0.93, -1.11, -1.14, 0.02, -0.49, -1.54, -0.95, 1.99, -0.64, -0.16, 0.71, -1.45, -0.77, -1.19, 0.46, -0.91, -0.76, 0.76, 0.64, -1.12, -1.1, 0.51, -1.09, 0.1, -0.72, -0.7, -0.4, -0.15, 0.44, -0.79, 0.84, 0.24, -0.8, 1.0, -0.72, 0.73, 1.13, -0.97, -0.36, 0.1, -0.3, -0.45, -0.38, 0.13, 0.39, 0.96, -0.11, 0.24, 0.08, -1.08, -1.33, -0.38, -0.51, -0.48, 0.73, -0.07, -1.18, -0.76, -0.85, 0.94, -0.56, -0.28, 0.46, 0.48, -0.61, 0.84, 0.63, 1.2, -1.14, -1.06, 0.23, -1.42, -1.55, 0.72, -0.73, -2.74, 0.09, -0.51, -0.67, -0.63, 0.73, 0.53, -0.58, -0.26, 0.03, 0.01, 1.96, 0.4, -1.41, 0.16, -1.15, 0.38, 1.84, 0.44, -0.95, -0.81, -1.29, -0.2, 0.46, -0.16], "report": "Means over 127 cells, each ± its standard error. Learned potentials melted, quenched and relaxed them, and r²SCAN relaxed their middles further.\nLeft out: 1 because the gap was under 0.2 eV.\nThreshold shift from the blank: −0.24 ± 0.08 V. Single cells scatter by 0.85 V, with quartiles of −0.88, −0.28 and +0.44 V.\nThat is a dipole of −0.09 ± 0.03 D for each added cation, counted positive where the hafnia's side is positive.\nFrom the stack with no layer, the shift would be +0.03 ± 0.09 V. The check against measurements didn't settle which zero is better. The two zeros give opposite signs here.\nFormal ionic charges on the same atoms, with no electronic screening, would give +0.56 ± 0.36 V from the blank.\nIn 4 of the cells, HSE06 at fixed atoms moves the shift by −0.04 ± 0.02 V. That isn't included.\nNo measured shift was compared for W.\nMeasured with Y alone, in other stacks: −0.14 V for 0.1 nm of its oxide, and −0.22 V for 0.7 nm (Zheng et al., IEEE Transactions on Electron Devices, 2022).\nW: effective coordination number 4.4, with W–O bonds of 1.83 Å. Of its oxygens, 14% also bind Si and 51% Hf. Its depths have a standard deviation of 1.8 Å.\nY: effective coordination number 5.4, with Y–O bonds of 2.26 Å. Of its oxygens, 24% also bind Si and 38% Hf. Its depths have a standard deviation of 2.0 Å.\nAgainst the stack with no layer, Si–O–Si bridges change by +0.8 ± 0.2 a cell, and oxygens on just one Si by −1.6 ± 0.4. Against the blank, whose HfO₂ itself opens about two bridges, they change by +2.9 ± 0.2 and −5.7 ± 0.3.\nThickness added to the stack with no layer: +3.93 ± 0.03 Å. The melt was held 3.78 Å taller, by an assumed 52.1 Å³ for each added cation with its oxygen, so this thickness mostly repeats an input.\nGap of the whole slab: 3.83 ± 0.05 eV, against 5.09 in the blank. It is r²SCAN's mean of 2.76 eV, plus the 1.07 eV that HSE06 adds in 4 of the cells.\nIn r²SCAN the highest filled state lies 95% on O, with 34% in the two unmelted outer layers. In r²SCAN the lowest empty state lies 56% on W, 39% on O, with 1% in the two unmelted outer layers. A state's shares are as our DFT code divides it among the atoms, and another division would give other shares.\nEnergy to take in a cation from WO₃ (space group 14, relaxed in r²SCAN in VASP) and Y₂O₃ (space group 206, relaxed in r²SCAN in VASP): −0.00 ± 0.03 eV. It includes what the fast quench leaves in the glass.\nr²SCAN's root mean square force on the melted atoms was 0.20 eV/Å before it relaxed them. The largest force left in a cell has a median of 0.11 eV/Å, and is at most 3.63.", "run_times": ["melt and quench of 2 cells with the learned potential PET-MAD, 64 runs (173 atoms): 2,105 to 6,368 s each on 4 vCPUs (AMD EPYC, Intel Xeon).", "r²SCAN relaxation in our DFT code, 128 runs (173 atoms): 142 to 796 s each on 16 vCPUs (AMD EPYC, Intel Xeon).", "HSE06 single point in our DFT code, 4 runs (173 atoms): 520 to 941 s each on 16 vCPUs (AMD EPYC, Intel Xeon)."]}